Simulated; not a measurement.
{"formula": "RbCaUBr6", "space_group": "P-31c", "property": "magnetic ground state among collinear orders", "method": {"name": "r²SCAN+U (U = 1 eV on uranium)", "program": "dft", "known_error": "On oxides and halides of Ce and uranium we have tested it on only two measured magnets, which are too few to give its error."}, "notes": ["The moments are spins alone, and a site's is that within a sphere whose radius is about 0.4 of its atom's shortest bond.", "The values with spin–orbit coupling rest on a further run, with no atom moved and the spins started along c. All the others leave it out. A small change in an actinide's spin doesn't show that the coupling matters little.", "The moments on uranium are the spins alone, without the orbital moment, which opposes the spin and is usually as large or larger. The real moments on uranium, and their order, may be quite different, or they may vanish.", "In our tests on UO₂, CeO₂ and CeF₃, the gap in r²SCAN+U was about 1 to 3 eV too narrow (against the measured gaps in Chen and Kaltsoyannis, J. Phys. Chem. C 126, 11426, 2022; Lukens et al., Chemical Science, 2023; and Itoh et al., Journal of Luminescence, 2009).", "With spin–orbit coupling a gap in r²SCAN+U is usually too narrow, so it needn't be nearer the real one than the gap without."], "caution": "Some of these results are doubtful; see the notes after them.", "structure": {"cell": {"a": 7.588, "c": 14.674}, "sites": [["Rb", "2b", 0, 0, 0], ["Ca", "2c", "1/3", "2/3", 0.25], ["U", "2d", "2/3", "1/3", 0.25], ["Br", "12i", 0.0029, 0.3732, 0.1368]], "relaxed_in": "r²SCAN+U (U = 1 eV on uranium)", "starting_structure": "a calculated one from the Alexandria database"}, "values": {"magnetic_order": "ferromagnetic", "kind_of_order_is_decided_in_this_method": false, "net_moment_μB_per_formula_unit": 3.0, "magnetisation_T": 0.096, "site_moments_μB": {"U": 2.79}, "with_spin_orbit": {"sizes_of_spin_moments_μB": {"U": 2.68}, "net_spin_moment_μB_per_formula_unit": 2.9}, "without_it_on_the_same_k_points": {"sizes_of_spin_moments_μB": {"U": 2.79}, "net_spin_moment_μB_per_formula_unit": 3.0}, "list_of_orders": [{"order": "parallel spins", "energy_meV_per_magnetic_atom": 0}, {"order": "spins opposed in none of the U–U pairs at 7.59 Å and half at 8.55 Å", "energy_meV_per_magnetic_atom": 0.0}, {"order": "spins opposed in none of the U–U pairs at 7.59 Å and all at 8.55 Å", "energy_meV_per_magnetic_atom": 0.0}, {"order": "spins opposed in 2/3 of the U–U pairs at 7.59 Å and 1/3 at 8.55 Å", "energy_meV_per_magnetic_atom": 0.1}]}, "ground_state": {"method": "r²SCAN+U", "program": "dft", "energy_above_hull_meV_per_atom": 16}, "notes_on_the_results": {"notes": ["By their coarse meshes of k-points, the list's energies can be several meV off.", "The magnetic order is undecided, since the lowest states are too close to rank with confidence. One of them has opposed spins and no net moment, and the values are for another. The spins lie 7.6 Å or more apart and hardly couple, so they would be paramagnetic at all but the lowest temperatures.", "This is the lowest state found from seven collinear starts. The list's distances and energies, per U, are from rougher runs with fewer k-points, on the structure relaxed from parallel spins. The list leaves out further states, from +0.1 up.", "The electrons with a U may settle in several states, and this is the lowest that a search found in this cell. A run that starts from free atoms' orbitals, with high parallel spins, ends instead in a metal. That lies 82 meV per atom above the lowest state that a search of the orbitals finds, with both on a starting guess that a learned potential had relaxed and DFT hadn't."]}}